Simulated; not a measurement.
{"formula": "NbNi9Sb2", "space_group": "P4/mmm", "property": "plasma frequency and Fermi velocity", "method": {"name": "r²SCAN", "program": "The DFT code and BoltzTraP2 26.3.1", "known_error": "In our tests on 28 metals, its plasma frequencies missed the measured ones by 13% in the median and were mostly too high, most of all in the magnets Fe and FeSn, at 1.7 and 2.6 times the measured."}, "notes": ["BoltzTraP2 interpolated the bands from 1197 irreducible k-points. The sums over the Fermi surface are at 300 K, without spin–orbit coupling. The plasma frequency is Drude's, unscreened. All electrons are taken to have one mean free path λ, which isn't calculated. Correlations that make electrons heavier are left out.", "These are the figures of the magnetic order that is given, and can change much with that order."], "caution": "The crystal's structure or ground state is in some doubt; see the notes after the results.", "structure": {"cell": {"a": 3.673, "c": 11.067}, "sites": [["Nb", "1a", 0, 0, 0], ["Ni", "1c", 0.5, 0.5, 0], ["Ni", "2e", 0, 0.5, 0.5], ["Ni", "2h", 0.5, 0.5, 0.3295], ["Ni", "4i", 0, 0.5, 0.1596], ["Sb", "2g", 0, 0, 0.3328]], "relaxed_in": "r²SCAN", "starting_structure": "a calculated one from the Alexandria database"}, "values": {"plasma_frequency_eV": 2.25, "rms_fermi_velocity_1e5_m_per_s": 2.42, "resistivity_times_mean_free_path_1e-16_ohm_m2": 27.1, "lowest_plasma_frequency_eV": 1.24, "highest_plasma_frequency_eV": 2.61, "resistivity_times_mean_free_path_along_best_axis_1e-16_ohm_m2": 20.4, "resistivity_times_mean_free_path_along_worst_axis_1e-16_ohm_m2": 78.4}, "ground_state": {"method": "r²SCAN", "program": "dft", "energy_above_hull_meV_per_atom": 35, "magnetic_order": "antiferromagnetic", "kind_of_order_is_decided_in_this_method": false}, "notes_on_the_results": {"notes": ["The plasma frequency is 2.61 eV in the ab plane and 1.24 along c, with a root mean square of 2.25. On their own k-mesh, these sums have 0.41 states per eV and atom at the Fermi level.", "The resistivity times λ is 20.4 × 10⁻¹⁶ Ω m² in the ab plane and 78.4 along c, with a harmonic mean of 27.1.", "The remaining notes are on the crystal's structure and ground state.", "The magnetic order is undecided, since the lowest states are too close to rank with confidence. DFT often gives a metal weak moments that the real one lacks, so this one's may not be real."]}, "run_times": {"this_property": ["r²SCAN single point with band energies, 20 runs (24 atoms, 392 k-points, spin-polarised): from 58 s (bands at 45 k-points) to 2.3 min (bands at 160 k-points) on 16 vCPUs (AMD EPYC), summing to 32 min.", "BoltzTraP2, band interpolation and Boltzmann transport, 5 runs (24 atoms, 30 bands): from 6 s (84 irreducible k-points) to 18 s (1,197 irreducible k-points) on 4 vCPUs (Intel Xeon), summing to 47 s.", "Together these used 8.7 vCPU-hours."]}}